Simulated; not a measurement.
{"formula": "WMoTe2Se2", "space_group": "P3m1", "property": "effective masses", "method": {"name": "r²SCAN+rVV10 without spin–orbit coupling or phonons, as the bare bands' conductivity masses, averaged over each edge's carriers at 300 K", "program": "The DFT code and BoltzTraP2 26.3.1"}, "notes": ["A carrier's mass is the harmonic mean over directions.", "The distance to the next band is the least at one k-point, among the states within 0.1 eV of the edge.", "Spin–orbit coupling on its heavy atoms can change the masses markedly.", "Values are capped at 50 mₑ. A heavier mass is only rough, and the interpolation's noise can make it far too light.", "The remaining notes are on the crystal's structure and ground state.", "The ground state's two gaps alone don't show whether spin–orbit coupling has inverted the bands.", "With spin–orbit coupling a gap in r²SCAN+rVV10 is usually too narrow, unless the bands are inverted, so it needn't be nearer the real one than the gap without."], "caution": "Some of these results are doubtful; see the notes after them.", "structure": {"cell": {"a": 3.415, "c": 27.367}, "sites": [["W", "1a", 0, 0, 0], ["W", "1a", 0, 0, 0.4855], ["Mo", "1b", "1/3", "2/3", 0.2361], ["Mo", "1b", "1/3", "2/3", 0.7497], ["Te", "1a", 0, 0, 0.6823], ["Te", "1a", 0, 0, 0.817], ["Te", "1b", "1/3", "2/3", 0.4179], ["Te", "1b", "1/3", "2/3", 0.5531], ["Se", "1a", 0, 0, 0.1769], ["Se", "1a", 0, 0, 0.2954], ["Se", "1b", "1/3", "2/3", 0.0594], ["Se", "1b", "1/3", "2/3", 0.9406]], "relaxed_in": "r²SCAN+rVV10", "starting_structure": "a calculated one from the Alexandria database"}, "values": {"electron_mass_mₑ": 0.71, "electron_masses_by_direction_mₑ": {"in the ab plane": 0.47, "along c": "over 50"}, "electron_density_of_states_mass_mₑ": 1.3, "effective_density_of_conduction_states_at_300_K_per_cm3": 3.5e+19, "conduction_bottom_at": "K", "distance_to_the_next_conduction_band_eV": 0.24, "hole_mass_mₑ": 0.91, "hole_masses_by_direction_mₑ": {"in the ab plane": 0.6, "along c": "over 50"}, "hole_density_of_states_mass_mₑ": 1.4, "effective_density_of_valence_states_at_300_K_per_cm3": 4.3e+19, "valence_top_at": "K", "distance_to_the_next_valence_band_eV": 0.15}, "ground_state": {"method": "r²SCAN+rVV10", "program": "dft", "energy_above_hull_meV_per_atom": 53, "magnetic_order": "none"}, "notes_on_the_results": {"notes": ["Electrons, whose edge lies at K: 0.47 mₑ in the ab plane and over 100000 along c, with a harmonic mean of 0.71. Their density-of-states mass, with all bands and valleys, is 1.26 mₑ. At the edge's own wavevector, the next band lies 0.24 eV higher. Among the states within 0.1 eV of the edge, that vertical distance is no smaller.", "Holes, whose edge lies at K: 0.60 mₑ in the ab plane and 790 along c, with a harmonic mean of 0.91. Their density-of-states mass, with all bands and valleys, is 1.43 mₑ. At the edge's own wavevector, the next band lies 0.18 eV lower. Among the states within 0.1 eV of the edge, that vertical distance falls to about 0.15 eV.", "Spin–orbit coupling may invert these bands, which would make these masses false.", "The remaining notes are on the crystal's structure and ground state.", "Another structure of this formula, one from the Materials Project in space group P-3m1, lies 19 meV per atom below the crystal.", "In r²SCAN+rVV10, a gap as narrow as this crystal's is often half the real one, or less."], "on_the_method": {"known_error": "Spin–orbit coupling takes much of this crystal's gap, so these masses can be far off, which our tests don't cover."}}, "run_times": {"this_property": ["r²SCAN+rVV10 single point with band energies, 5 runs (12 atoms, 144 k-points): from 9 s (bands at 27 k-points) to 45 s (bands at 320 k-points) on 16 vCPUs (AMD EPYC), summing to 2.1 min.", "r²SCAN+rVV10 single point with band energies (12 atoms, 144 k-points, bands at 1 k-point): 16 s on 4 vCPUs (AMD EPYC).", "BoltzTraP2, band interpolation and Boltzmann transport (12 atoms, 5 bands, 124 irreducible k-points): 5 s on 4 vCPUs (AMD EPYC).", "Together these used 36 vCPU-minutes."]}}